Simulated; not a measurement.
{"formula": "Y5Sc", "space_group": "Amm2", "property": "relaxed structure and formation energy", "method": {"name": "r²SCAN", "program": "our DFT code", "known_error": "On alloys and other crystals with few anions or none in our tests, it missed measured formation enthalpies by 0.05 eV per atom and volumes by 1.5% on average. Its competing phases and elements may have used any of our builds. Put on one zero, their energies agreed within 0.13 meV per atom in nine of ten, but about one magnetic run in fifty ended in another state."}, "notes": ["A learned potential took the relaxation's first steps, and DFT finished it. No distortion of lower symmetry was looked for, except any that an order of spins or orbitals brings, so the crystal may be unstable against one.", "The hull is built from a list of measured and predicted phases of these elements, in the same method. Most of those were relaxed by a learned potential and then loosely by DFT, which in a few left the potential's cell as it was.", "In our tests the cohesive energies of 22 transition metals missed by 0.4 eV per atom on average, and a compound carries its elements' errors in proportion.", "The states at the Fermi level are averaged over about 0.1 eV.", "A label such as Y1 counts that element's sites, in the structure's order.", "The formation energy is relative to hcp Y (ferromagnetic in r²SCAN, unlike the real metal; the moments lower that metal by about 40 meV per Y atom) and hcp Sc (ferromagnetic in r²SCAN, unlike the real metal; the moments lower that metal by about 40 meV per Sc atom).", "r²SCAN can give a metal moments that are too large, or that the real one lacks, and can choose the wrong order."], "caution": "Some of these results are doubtful; see the notes after them.", "structure": {"cell": {"a": 5.785, "b": 3.592, "c": 18.611}, "sites": [["Y", "2a", 0, 0, 0], ["Y", "2a", 0, 0, 0.3304], ["Y", "2a", 0, 0, 0.6624], ["Y", "2b", 0.5, 0, 0.2163], ["Y", "2b", 0.5, 0, 0.8889], ["Sc", "2b", 0.5, 0, 0.5533]], "relaxed_in": "r²SCAN", "before_relaxation": {"source": "a calculated one from the Alexandria database", "space_group": "Amm2", "cell": {"a": 5.585, "b": 3.601, "c": 18.662}, "sites": [["Y", "2a", 0, 0, 0], ["Y", "2a", 0, 0, 0.3314], ["Y", "2a", 0, 0, 0.6621], ["Y", "2b", 0.5, 0, 0.2166], ["Y", "2b", 0.5, 0, 0.8893], ["Sc", "2b", 0.5, 0, 0.5536]]}}, "values": {"formation_energy_eV_per_atom": 0.025, "energy_above_hull_meV_per_atom": 25, "cohesive_energy_eV_per_atom": 4.08, "band_gap_eV": 0.0, "states_at_fermi_level_per_eV_per_atom": 0.89, "unenhanced_sommerfeld_coefficient_mJ_per_K2_per_mol_of_atoms": 2.1, "density_g_per_cm3": 4.2, "volume_Å3_per_atom": 32.23, "magnetic_order": "ferromagnetic", "kind_of_order_is_decided_in_this_method": true, "net_moment_μB_per_formula_unit": 4.06, "dimensions_of_bonding": 3, "is_polar": true, "nearest_neighbours_Å": {"Y–Sc": 3.52, "Y–Y": 3.52}, "neighbours": {"Y1": "8 Y at 3.52 to 3.63 Å and 4 Sc at 3.55 Å [anticuboctahedron]", "Y2": "12 Y at 3.57 to 3.63 Å [anticuboctahedron]", "Y3": "10 Y at 3.52 to 3.61 Å and 2 Sc at 3.53 Å [anticuboctahedron]", "Y4": "2 Sc at 3.52 Å and 10 Y (4 at 3.55, 4 at 3.59 and 2 at 3.68 Å) [anticuboctahedron]", "Y5": "2 Sc at 3.55 Å and 10 Y at 3.56 to 3.68 Å [anticuboctahedron]", "Sc": "10 Y (2 at 3.52, 2 at 3.53 and 6 at 3.55 Å) and 2 Sc at 3.59 Å [anticuboctahedron]"}, "lowest_mixture_of_other_formulas": [{"formula": "Y", "share_of_atoms": 0.833}, {"formula": "Sc", "share_of_atoms": 0.167}], "energy_above_that_mixture_meV_per_atom": 25}, "repeats": [{"of": "relaxation and ground state", "report": ["VASP relaxed Y₅Sc again in r²SCAN, from our DFT code's structure but with its own starting spins, with VASP's own PAW files and energies of the elements. Our DFT code's values are in brackets.", "It has space group Amm2, with a = 5.784 Å (5.785 Å), b = 3.595 Å (3.592 Å), c = 18.625 Å (18.611 Å), and no atom shifted by more than 0.005 Å within the cell.", "Formation energy: 0.026 eV per atom (0.025).", "Volume: 32.27 Å³ per atom (32.23).", "Gap: 0.00 eV (0.00).", "Net moment: 4.06 μB per formula unit (4.06).", "Largest site moment: 0.60 μB (0.59).", "Magnetism: ferromagnetic, with a net moment of 4.06 μB per formula unit (μ₀M = 0.245 T). The moments within atomic spheres, whose radii are about 0.4 of each atom's shortest bond and so grow with it, are Y1 0.37, Y2 0.36, Y3 0.36, Y4 0.37, Y5 0.38, Sc 0.60 μB.", "This is the lowest state found from 13 collinear starts. On the structure relaxed from parallel spins, rougher runs with fewer k-points give the states these energies in meV per Y or Sc atom: parallel, 0; no moments, +44. With each relaxed and with the full k-points, the best other state lies 35 meV per Y or Sc atom higher."], "run_times": {"this_calculation": ["The learned potential PET-OMat, finite-difference Hessian to precondition DFT's relaxation, 2 runs (6 atoms): 11 s each on 4 vCPUs (AMD EPYC)."]}}], "notes_on_the_results": {"notes": ["Another structure of this formula, one from OQMD in space group P-62m, lies 4 meV per atom below the crystal, which counts as a tie, and has nearly the same volume."]}, "run_times": {"relaxation_and_ground_state": ["The learned potential PET-MAD, first guess at the structure, which DFT may not use (6 atoms): 14 s on 4 vCPUs (AMD EPYC).", "Our DFT code, r²SCAN single point, 16 runs (6 atoms): from 16 s (60 k-points, spin-polarised) to 56 s (288 k-points, spin-polarised, light settings) on 4 vCPUs, summing to 9.4 min.", "Our DFT code, r²SCAN relaxation, 2 runs (6 atoms, 5 steps): 13 s (240 k-points) and 20 s (200 k-points, spin-polarised) on 16 vCPUs.", "Our DFT code, r²SCAN single point with band energies (6 atoms, 450 k-points, bands at 202 k-points, spin-polarised): 18 s on 16 vCPUs (AMD EPYC).", "Together these used 52 vCPU-minutes."]}}